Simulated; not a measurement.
{"formula": "V6GaAs", "space_group": "Pm-3", "property": "Bader charges", "method": {"name": "r²SCAN, with Bader's analysis of the density", "program": "our DFT code", "known_error": "In our tests on over 100 crystals, our DFT code's and VASP's mean charges of an element differed by 0.01 e in the median, and by about 0.3 e at most, in perchlorates, where our DFT code's match a calculation with all the electrons."}, "notes": ["A Bader charge is not an oxidation state: in a salt it's usually smaller, and in an alloy it also counts how the atoms share the space.", "Our own script averages the atoms' charges, and gives any maximum of the density on a bond between two like atoms of a non-metal or metalloid to those atoms.", "Electrons between the atoms, as in an electride, count as an atom's unless the density has a maximum there."], "caution": "The crystal's structure or ground state is in some doubt; see the notes after the results.", "structure": {"cell": {"a": 4.732}, "sites": [["V", "6f", 0.2533, 0, 0.5], ["Ga", "1a", 0, 0, 0], ["As", "1b", 0.5, 0.5, 0.5]], "relaxed_in": "r²SCAN", "starting_structure": "a calculated one, made by putting other elements into a structure from the Materials Project or the Crystallography Open Database and relaxing it with the learned potential PET-OMat"}, "values": {"mean_charges_e": {"V": 0.44, "Ga": -1.14, "As": -1.5}, "mean_basin_volumes_Å3": {"V": 11.8, "Ga": 16.7, "As": 18.6}}, "ground_state": {"method": "r²SCAN", "program": "our DFT code", "energy_above_hull_meV_per_atom": 26, "magnetic_order": "ferromagnetic", "kind_of_order_is_decided_in_this_method": false}, "notes_on_the_results": {"notes": ["The remaining notes are on the crystal's structure and ground state.", "The magnetic order is undecided, since the lowest states are too close to rank with confidence. DFT often gives a metal weak moments that the real one lacks, so this one's may not be real."]}, "run_times": {"this_property": ["Our DFT code, r²SCAN single point with Bader charges (8 atoms, 864 k-points, spin-polarised): 49 s on 4 vCPUs (AMD EPYC)."]}}